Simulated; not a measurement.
{"formula": "Ba2CaCuCr2F14", "space_group": "C2/c", "property": "electronic permittivity and Born charges", "method": {"name": "HSE06 perturbation theory, with the ions held, on the structure from r²SCAN+U (U = 1 eV on Cr), in its magnetic order", "program": "dft", "known_error": "In our tests of HSE06 on 15 magnetic insulators, beside four in which it gave no value or didn't finish, the electronic permittivity was typically 6% from the measured one, and no crystal's mean error was much over 10%, except in two compounds of Eu, whose values were 20 and 51% too high."}, "notes": ["The indices and the reflectance, at normal incidence, hold well below the gap and above the vibrations, and the polarisability is by Clausius and Mossotti's relation. A single permittivity is a mean over directions, and the single index and the reflectance follow from the mean electronic permittivity. The principal indices are listed lowest first, and the birefringence is their spread.", "Tensors have x along a and y in the plane of a and b, and a Born tensor is that of the atom at its site's listed position, with a row for each direction of the field. An element's sites are numbered in the structure's order.", "The structure's stability wasn't tested in HSE06.", "The remaining notes are on the crystal's structure and ground state.", "r²SCAN+U can choose the wrong magnetic order, or give one to a crystal that really has none."], "caution": "The crystal's structure or ground state is in some doubt; see the notes after the results.", "values": {"electronic_permittivity": 2.38, "refractive_index": 1.54, "principal_refractive_indices": [1.54, 1.542, 1.549], "birefringence": 0.009, "reflectance_below_the_gap": 0.046, "electronic_polarisability_Å3_per_formula_unit": 20.4, "electronic_permittivity_tensor": [[2.38, 0, 0.01], [0, 2.38, 0], [0.01, 0, 2.39]], "born_charges_e": [{"site": "Ba", "mean": 2.69, "tensor": [[2.82, -0.03, -0.03], [-0.06, 2.64, -0.01], [0.03, 0.11, 2.61]]}, {"site": "Ca", "mean": 2.47, "tensor": [[2.17, 0, 0.1], [0, 2.59, 0], [0.1, 0, 2.63]]}, {"site": "Cu", "mean": 2.17, "tensor": [[2.09, -0.2, 0.09], [-0.09, 2.25, 0.2], [-0.07, 0.32, 2.18]]}, {"site": "Cr", "mean": 3.01, "tensor": [[3.02, -0.02, 0.04], [-0.05, 2.95, -0.02], [0.06, 0.05, 3.07]]}, {"site": "F1", "mean": -1.16, "tensor": [[-1.74, 0.14, -0.16], [0.11, -0.9, 0.18], [-0.17, 0.2, -0.84]]}, {"site": "F2", "mean": -1.13, "tensor": [[-0.99, -0.21, -0.09], [-0.23, -0.96, -0.01], [-0.09, -0.01, -1.46]]}, {"site": "F3", "mean": -1.1, "tensor": [[-0.89, -0.42, 0.2], [-0.43, -1.22, 0.35], [0.21, 0.35, -1.2]]}, {"site": "F4", "mean": -1.14, "tensor": [[-0.86, -0.1, -0.04], [-0.12, -1.36, -0.41], [-0.04, -0.41, -1.2]]}, {"site": "F5", "mean": -1.18, "tensor": [[-1.01, 0, 0.03], [-0.05, -1.31, 0.35], [0.05, 0.32, -1.21]]}, {"site": "F6", "mean": -1.17, "tensor": [[-0.99, 0.14, 0.11], [0.12, -1.09, -0.21], [0.11, -0.18, -1.42]]}, {"site": "F7", "mean": -1.14, "tensor": [[-1.5, 0.24, -0.16], [0.2, -1.17, -0.01], [-0.17, 0, -0.75]]}]}, "structure": {"cell": {"a": 13.793, "b": 5.328, "c": 14.72, "beta": 91.5}, "sites": [["Ba", "8f", 0.1898, 0.4345, 0.1207], ["Ca", "4e", 0, 0.9203, 0.25], ["Cu", "4a", 0, 0, 0], ["Cr", "8f", 0.121, 0.4784, 0.3757], ["F", "8f", 0.0088, 0.4303, 0.6555], ["F", "8f", 0.0541, 0.0619, 0.1155], ["F", "8f", 0.0855, 0.2912, 0.4815], ["F", "8f", 0.1224, 0.2016, 0.2932], ["F", "8f", 0.134, 0.2335, 0.9535], ["F", "8f", 0.1596, 0.3054, 0.778], ["F", "8f", 0.2475, 0.0842, 0.5938]], "relaxed_in": "r²SCAN+U (U = 1 eV on Cr)", "starting_structure": "a measured one from the Crystallography Open Database"}, "ground_state": {"method": "r²SCAN+U", "program": "dft", "energy_above_hull_meV_per_atom": 0, "magnetic_order": "ferrimagnetic", "kind_of_order_is_decided_in_this_method": false}, "notes_on_the_results": {"notes": ["The remaining notes are on the crystal's structure and ground state.", "The magnetic order is undecided, since the lowest states are too close to rank with confidence.", "The crystal has moments on Cu, which has no U, and in our tests on such compounds the gap in r²SCAN+U was typically a third of HSE06's."]}, "run_times": {"this_property": ["HSE06 single point (40 atoms, 12 k-points, spin-polarised): 82 s on 16 vCPUs (AMD EPYC).", "HSE06 DFPT permittivity and Born charges with their ground state (40 atoms, 12 k-points, further k-points of its own for the field's response, spin-polarised): 12 min on 32 vCPUs (AMD EPYC).", "Together these used 7.0 vCPU-hours."]}}